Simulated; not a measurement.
{"formula": "Mg3Ga2", "space_group": "R-3c", "property": "electric field gradients and quadrupole couplings", "method": {"name": "r²SCAN", "program": "dft", "known_error": "In our tests on 74 crystals, 83 quadrupole couplings of various elements lay typically 10% from the measured ones, and within 25% four times in five, though small ones can be far off."}, "notes": ["The gradients are for atoms at rest. Vzz is the tensor's principal value of largest size. A coupling is the size of eQVzz/h, for the isotope's tabulated quadrupole moment Q (Stone, IAEA, INDC(NDS)-0833, 2021)."], "caution": "Some of these results are doubtful; see the notes after them.", "structure": {"cell": {"a": 7.896, "c": 11.213}, "sites": [["Mg", "18e", 0.3094, 0, 0.25], ["Ga", "12c", 0, 0, 0.1195]], "relaxed_in": "r²SCAN", "starting_structure": "a calculated one from the Alexandria database"}, "values": {"sites": {"Mg": {"Vzz_1e21_V_per_m2": 1.24, "asymmetry": 0.16, "isotope": "25Mg", "quadrupole_coupling_size_MHz": 5.97, "highest_NQR_line_MHz": 1.78}, "Ga": {"Vzz_1e21_V_per_m2": 5.37, "asymmetry": 0.0, "Vzz_axis": "along c (towards a neighbouring Ga)", "isotope": "69Ga", "quadrupole_coupling_size_MHz": 22.2, "highest_NQR_line_MHz": 11.1}}}, "ground_state": {"method": "r²SCAN", "program": "dft", "energy_above_hull_meV_per_atom": 85, "magnetic_order": "none"}, "notes_on_the_results": {"notes": ["By Löwdin's projections, Ga's p orbital along the axis of Vzz holds 0.82 electrons, and the two across it 1.25 each on average. These counts move charge from anions to cations, so they compare only between sites with like neighbours, and to about 0.03 electron. In our tests such counts followed large changes of a gradient, but not always those of about 10%.", "At Mg, a coarser mesh of k-points may change the gradient by up to a quarter, or by 0.04 × 10²¹ V/m² where it is small.", "The remaining notes are on the crystal's structure and ground state.", "Another structure of this formula, one from Alexandria in space group P4/mbm, lies 44 meV per atom below the crystal."]}, "run_times": {"this_property": ["r²SCAN single point with electric field gradients, 2 runs (10 atoms): 8 s (896 k-points) and 19 s (2,592 k-points) on 16 vCPUs (Intel Xeon).", "r²SCAN single point (10 atoms, 500 k-points): 33 s on 4 vCPUs (Intel Xeon).", "Together these used 9.4 vCPU-minutes."]}}